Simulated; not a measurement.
{"formula": "RbTl2U3S8", "space_group": "R3m", "property": "band gap", "method": {"name": "HSE06, without phonons or spin–orbit coupling", "program": "The DFT code, with its own PAW data", "known_error": "We have no test on such magnets, and in our tests on four magnetic dioxides of actinides HSE06 missed the measured gap by 0.3 eV on average."}, "notes": ["Spin–orbit coupling, which is left out, may narrow this gap.", "In our tests on 202 insulators with thallium, it took 0.15 eV off the gap in the median, and up to 1.0.", "HSE06 with spin–orbit coupling isn't set up here for magnets.", "The remaining notes are on the crystal's structure and ground state.", "A partly filled 5f shell has several states in r²SCAN, and a calculation can end in one that is up to 0.1 eV per atom above the lowest, with another gap and another ranking of the magnetic orders.", "The ground state's moments on uranium are the spins alone, without the orbital moments that spin–orbit coupling brings. The real moments on uranium, and their order, may be quite different, or they may vanish.", "The ground state's two gaps alone don't show whether spin–orbit coupling has inverted the bands.", "r²SCAN+rVV10 can give a metal moments that are too large, or that the real one lacks, and can choose the wrong order."], "caution": "The crystal's structure or ground state is in some doubt; see the notes after the results.", "structure": {"cell": {"a": 8.118, "c": 23.168}, "sites": [["Rb", "3a", 0, 0, 0], ["Tl", "3a", 0, 0, 0.2625], ["Tl", "3a", 0, 0, 0.6409], ["U", "9b", 0.1665, 0.8335, 0.4707], ["S", "3a", 0, 0, 0.4095], ["S", "3a", 0, 0, 0.8646], ["S", "9b", 0.1499, 0.8501, 0.7433], ["S", "9b", 0.1813, 0.8187, 0.1994]], "relaxed_in": "r²SCAN+rVV10", "starting_structure": "a calculated one from the Alexandria database"}, "values": {"band_gap_eV": 1.4, "gap_type": null, "least_direct_gap_eV": null, "band_gap_with_spin_orbit_eV": null}, "ground_state": {"method": "r²SCAN+rVV10", "program": "dft", "energy_above_hull_meV_per_atom": null, "band_gap_eV": 0.0, "band_gap_with_spin_orbit_eV": 0.06, "magnetic_order": "ferromagnetic", "kind_of_order_is_decided_in_this_method": false}, "notes_on_the_results": {"notes": ["By itself the majority spin has a gap of 1.40 eV, and the minority spin one of 2.68.", "The band edges were sought over the whole zone, but the least direct gap wasn't.", "HSE06's state is the lowest that the DFT code found in a search among other orbitals, spin states and valences, in the ground state's cell and magnetic order.", "It lies 20 meV per atom below the state that HSE06 reaches without a search, which has no gap.", "Atoms of U whose moments are alike in size in r²SCAN+rVV10, at about 1.68 μB, have from 1.35 to 1.93 μB in it.", "Its electrons have less symmetry than the structure, which wasn't relaxed in that state.", "A distortion would probably widen the gap.", "The search can miss a lower state, and doesn't try orders of the charges or orbitals that need a larger cell.", "The gap is from a k-mesh of 50 points, and changes by under 1% on one of 147.", "The structure was relaxed as a metal's, since r²SCAN+rVV10 leaves it no gap.", "The remaining notes are on the crystal's structure and ground state.", "The magnetic order is undecided, since the lowest states are too close to rank with confidence.", "The ground state's Fermi level lies about 0.1 eV below a gap of about 0.4 eV, with 1 hole between them for every 14 atoms. r²SCAN puts the filled 5f levels of uranium too high and the empty ones too low, which can close a gap, and then makes its magnetic order unreliable."]}, "run_times": {"this_property": ["HSE06 single point (14 atoms, 50 k-points, spin-polarised): 78 s on 16 vCPUs (Intel Xeon).", "HSE06 search for a lower state of the electrons (14 atoms, 50 k-points, spin-polarised): 42 min on 16 vCPUs (Intel Xeon).", "HSE06 single point with a search for the band edges (14 atoms, 50 k-points, spin-polarised): 2.7 min on 16 vCPUs (Intel Xeon).", "HSE06 single point with a search for the band edges, on a denser k-mesh (14 atoms, 147 k-points, spin-polarised): 5.6 min on 16 vCPUs (Intel Xeon).", "Together these used 14 vCPU-hours."]}}